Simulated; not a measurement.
{"title": "HBr breaking its H–Br bond, on bare C54-TiSi₂(001)", "sort": "an etchant's dissociation", "process": "chemical etching, by neutral molecules or atoms in a vacuum, with no ions, light or solvent", "equation": "the surface + HBr(g) → Br (on 1 Ti) + H (on 1 Si and 1 Ti)", "notation": "A star marks an atom that is bound to the rest of the solid, a dot a dangling bond, and (g) one molecule or atom in the gas.", "surface": "bare C54-TiSi₂(001).", "molecules": ["HBr, hydrogen bromide"], "series": [{"series": "A molecule breaks one of its bonds on a bare surface (the surface: bare C54-TiSi₂(001))", "what_changes": "the etchant", "here": "HBr"}, {"series": "A molecule breaks one of its bonds on a bare surface (the etchant: HBr)", "what_changes": "the surface and its site", "here": "bare C54-TiSi₂(001)"}], "method": {"slab": "The slab was cut from the bulk crystal, with 4 atomic layers. The lowest 2 are held at the bulk's places. For this record DFT relaxed all but the 48 held atoms of the slab's 96 (Ti₃₂Si₆₄), in a periodic cell of 12.55 by 12.62 Å at 98° (1.57 nm²) that is 22.5 Å high.", "dft": "Plane-wave PAW DFT, with a cutoff of 510 eV (around which the plane waves fade out), a 3×3 mesh of k-points centred on Γ, Gaussian smearing of 0.2 eV and a dipole correction. Each gas is one molecule in a box, at the same cutoff. Structures were converged on r²SCAN+rVV10's own forces, to 0.03 eV/Å unless a doubt says otherwise, by our optimiser, in which a learned potential only chooses the next point. Each energy is then a single point with a search for lower electronic states, magnetic ones included. The values in rev-vdW-DF2 and RPBE are such single points on r²SCAN+rVV10's structures, and not those methods' own minima or saddles. RPBE has no dispersion term, so can put a state that dispersion binds, as it does a large adsorbed molecule, far too high.", "search": "Paths were searched with the potential PET-MAD (PET-MAD-S 1.6, learned from r²SCAN without spin), with D3(BJ) added. From 14 choices of reacting atoms it relaxed 80 poses with the bonds half made, tried to climb from 16 of them to saddles, and drove the bonds from 10 other starts, and found 10 paths, repeats included. The choices were of these sorts: with Br drawn to Si and H to Si; with Br drawn to Ti and H to Si; with Br drawn to Si and H to Ti. One of the lowest paths was then tried in DFT. A lower path, or another reaction altogether, may exist. Any barrier between the gas and the path's start wasn't searched for in DFT. Beside those counts, a second search from 40 new starts, with another learned potential, offered DFT two further paths. The lowest product was sought from poses of the whole gas, and then by 393 relaxations in another learned potential, with the fragments set down at random sites or as in like cases' products. DFT relaxed 6 of the forms that those searches gave. The times that are listed leave out those searches' runs on the potentials.", "zero_point_terms": "They are harmonic, from the vibrations of 4 atoms at and around the reacting bonds, with all the others held."}, "known_errors": ["This sort of step hasn't been checked against measurements. Where 17 saddles from the same search were set against experiments, mostly for small molecules on silicon and metals, r²SCAN+rVV10's energy from the gas was off by 0.38 eV on average (70% of their mean size), and too low in 16. In a related check of 14 measured bonds of H, O, Cl and I atoms to metals, r²SCAN+rVV10 overbound by a mean 12% (28% in the four with a halogen), where RPBE erred by 5%.", "In a random 44 steps with a whole barrier, a harder search from another seed moved that by a mean 0.04 eV (3%), and lowered no highest saddle by over 0.05 eV, but in two it found only a barrier 0.3 or 0.5 eV (5 or 48%) higher. Of eight with a partial or stray path, it lowered one by 1.05 eV (75% of those barriers' mean). Of 11 with no barrier, it gave a saddle in one. ", "Energies are electronic ones, extrapolated to no smearing, with no zero-point, thermal or entropy terms and no spin–orbit coupling. They hold for this slab and coverage, and the slab's size wasn't varied for this case."], "doubts": ["Some of these results are doubtful; see the notes after them."], "reacting_bonds": {"mechanism_searched": "One H–Br bond parts. The halves were drawn towards open atoms of the surface, but are free to end anywhere, or to part further.", "site_and_mechanism": "with Br drawn to Si and H to Si", "bonds_to_break": ["Br97–H98"], "pairs_that_the_search_drew_together": ["Si81–Br97", "Si93–H98"]}, "outcome": "No barrier was found along this path. DFT followed it downhill to the reacted state. It starts 0.29 eV below the reactants apart, with the gas's nearest atom 2.8 Å from one of the surface's. The lowest product found is another form of Br (on 1 Ti) + H (on 1 Si and 1 Ti).", "values": [{"quantity": "barrier from the path's start to its end", "definition": "No saddle was found, in r²SCAN+rVV10. The other methods didn't test that.", "eV": {"r²SCAN+rVV10": 0.0}}, {"quantity": "reaction energy", "definition": "The energy of the path's end less that of the reactants apart. It's negative where the step releases energy. The product is the minimum in which this path ends, and may not be the lowest.", "eV": {"r²SCAN+rVV10": -2.23, "rev-vdW-DF2": -2.1, "RPBE": -1.57}, "agreement": "The slab's 2 methods with dispersion agree on the sign, and span 0.13 eV, or 6% of r²SCAN+rVV10's value. RPBE, without dispersion, has the same sign as r²SCAN+rVV10.", "zero_point_term_to_add_eV": {"r²SCAN+rVV10": 0.05}}, {"quantity": "reaction energy to the lowest product found", "definition": "The energy of the same bond's splitting, to the lowest product of a separate search over sites and conformers, which a learned potential proposed and DFT relaxed. No path to that product was calculated. This case's series take this value. In it Br97 is bonded to Ti77; H98 is bonded to Si81 and Ti73. The lowest product also has Si86–Si89 and Si88–Si90 formed, which its energy includes.", "eV": {"r²SCAN+rVV10": -2.46, "rev-vdW-DF2": -2.33, "RPBE": -1.8}, "agreement": "The slab's 2 methods with dispersion agree on the sign, and span 0.13 eV, or 5% of r²SCAN+rVV10's value. RPBE, without dispersion, has the same sign as r²SCAN+rVV10."}], "states": {"about": "All of these are r²SCAN+rVV10's, unless a key names another method. An atom's number is its place in the cell, and a bonded neighbour is any atom within about 1.3 times the sum of the covalent radii, which at a saddle can be a mere contact. Energies count from the surface before the step, with any arriving gas far away. Stiff vibrations are the harmonic ones above 1300 cm⁻¹, of the atoms around the reacting bonds alone. Bader's charges are left out where their basins were doubtful, and on a slab with covalent bonds between like atoms, where their signs can mislead. Löwdin's are on another scale, and are too positive by the electrons that their orbitals miss, as their mean shows. Where a molecule has no bound empty level, its LUMO is a state of its box. The dipole is the whole cell's, and is positive where its positive end is on top.", "in_order": [{"state": "the surface before the step", "is": "a minimum", "bonded_neighbours_Å": {"Si81": "Si93 2.51, Si58 2.60, Si90 2.72, Si94 2.84, Ti49 2.55, Ti77 2.70, Ti73 2.79, Ti74 2.80", "Si93": "Si81 2.51, Si69 2.60, Si87 2.73, Si83 2.83, Ti49 2.55, Ti73 2.70, Ti77 2.80, Ti79 2.80"}, "loewdin_charges_e": {"Si81": -0.18, "Si93": -0.18, "mean of all atoms": 0.08}, "work_function_eV": 3.84, "dipole_e_Å": 0.05}, {"state": "the arriving gas", "is": "a molecule of HBr", "lengths_Å": {"Br97–H98": 1.42}, "stiff_vibrations_per_cm": [2637], "bonded_neighbours_Å": {"Br97": "H98 1.42", "H98": "Br97 1.42"}, "loewdin_charges_e": {"Br97": -0.14, "H98": 0.22, "mean of all atoms": 0.04}, "homo_lumo_gap_eV": {"r²SCAN+rVV10": 6.8}}, {"state": "the path's start", "is": "no minimum, but the point from which DFT's free relaxation began, as the potential's search placed it", "energy_eV": -0.29, "lengths_Å": {"Br97–H98": 1.45, "Si81–Br97": 4.14, "Si93–H98": 3.01}}, {"state": "the path's end", "is": "a minimum", "energy_eV": -2.23, "lengths_Å": {"Br97–H98": 2.81, "Si81–Br97": 4.47, "Si93–H98": 1.58}, "stiff_vibrations_per_cm": [1689], "bonded_neighbours_Å": {"Si81": "Si58 2.42, Si94 2.62, Si90 2.79, Ti49 2.53, Ti74 2.60, Ti77 2.75, Ti73 2.91", "Si93": "H98 1.58, Si69 2.55, Si87 2.68, Si83 2.71, Ti49 2.57, Ti79 2.66, Ti73 2.70, Ti77 2.97", "Br97": "Ti73 2.48", "H98": "Si93 1.58, Ti73 2.04"}, "loewdin_charges_e": {"Si81": -0.15, "Si93": -0.03, "Br97": -0.36, "H98": -0.09, "mean of all atoms": 0.07}, "work_function_eV": 4.2, "dipole_e_Å": -0.27, "other_bonds_since_the_reactants": "Ti73–Br97 and Ti73–H98 formed"}]}, "structures": {"about": "Positions in Å of the reacting groups and the atoms that hold them, with the vacuum along +z. The minima and saddles are r²SCAN+rVV10's. The slab is periodic in its plane, so two bonded atoms may be printed a cell apart.", "the path's start": "Ti73 0.36 2.39 12.39; Si81 3.10 1.96 12.48; Si93 2.27 4.31 12.47; Br97 2.76 2.82 16.52; H98 2.78 2.89 15.08", "the path's end": "Ti73 0.47 2.36 12.59; Si81 3.31 1.74 12.34; Si93 2.15 4.47 12.44; Br97 -0.31 2.13 14.94; H98 1.74 3.55 13.65"}, "notes_on_the_results": {"doubts": ["This four-layer slab takes a slight (2×1) distortion, which is calculated and not a measured one. This clean face is metastable. "]}, "run_times": ["search for the step's paths with the learned potential PET-MAD and D3(BJ) (98 atoms): 449 s on 16 vCPUs (AMD EPYC).", "starts for a second search with the learned potential PET-MAD and D3(BJ) (98 atoms): 189 s on 8 vCPUs (Intel Xeon).", "searches for saddles and their ends with a learned potential, and not DFT (98 atoms): 6 s on one shared H100.", "single points on a second search's paths with the learned potential PET-MAD and D3(BJ) (98 atoms): 130 s on 4 vCPUs (AMD EPYC).", "r²SCAN+rVV10 relaxation, with the learned potential PET-MAD choosing the steps, 7 runs (96 to 98 atoms): 201 to 646 s each on 16 vCPUs (AMD EPYC 9755, Intel Xeon, Intel Xeon 6975P-C, Intel Xeon Platinum 8259CL, Intel Xeon Platinum 8488C).", "r²SCAN+rVV10 single point, with a search for lower electronic states, 9 runs (96 to 98 atoms): 617 to 1,643 s each on 16 vCPUs (AMD EPYC, AMD EPYC 9755, Intel Xeon, Intel Xeon 6975P-C).", "r²SCAN+rVV10 relaxation of a molecule in the DFT code, with the learned potential PET-MAD choosing the steps (2 atoms): 11 s on 8 vCPUs (AMD EPYC).", "r²SCAN+rVV10 single point of a molecule in the DFT code, with a search for lower electronic states (2 atoms): 13 s on 8 vCPUs (AMD EPYC).", "r²SCAN+rVV10 search for saddles and their ends in the DFT code, with the learned potential PET-MAD choosing the steps (98 atoms): 1,319 s on 16 vCPUs (Intel Xeon).", "rev-vdW-DF2 single point, with a search for lower electronic states, 3 runs (96 to 98 atoms): 260 to 445 s each on 16 vCPUs (AMD EPYC, AMD EPYC 9755, Intel Xeon).", "RPBE single point, with a search for lower electronic states, 3 runs (96 to 98 atoms): 274 to 714 s each on 16 vCPUs (AMD EPYC, AMD EPYC 9755, Intel Xeon).", "rev-vdW-DF2 single point of a molecule in the DFT code, with a search for lower electronic states (2 atoms): 11 s on 8 vCPUs (AMD EPYC).", "RPBE single point of a molecule in the DFT code, with a search for lower electronic states (2 atoms): 6 s on 8 vCPUs (AMD EPYC).", "r²SCAN+rVV10 force constants by finite differences in the DFT code, 2 runs (96 to 98 atoms): 532 to 622 s each on 16 vCPUs (AMD EPYC).", "r²SCAN+rVV10 force constants by finite differences in the DFT code (2 atoms): 19 s on 8 vCPUs (AMD EPYC)."]}